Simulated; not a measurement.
{"formula": "Cu2Se", "space_group": "P4_32_12", "property": "refractive index and optical absorption", "method": {"name": "r²SCAN by independent particles, moved to HSE06's gap, without excitons, local fields, phonons or spin–orbit coupling", "program": "dft", "known_error": "In our tests on 54 crystals with direct gaps over 1.2 eV, it missed the refractive index measured below the gap by 3% on average, while Abbe numbers were about a quarter too high, and absorption near the edge was often only half the measured."}, "notes": ["The onsets share the error of HSE06's gap. In our tests on 80 compounds of Cu or Ag, HSE06 missed the measured gap by 0.35 eV on average, and was usually too narrow.", "The remaining notes are on the crystal's structure and ground state.", "r²SCAN puts Cu's and Ag's filled d levels too high, so such a compound's gap is typically 0.6 to 1.1 eV too narrow, and can close."], "caution": "Some of these results are doubtful; see the notes after them.", "structure": {"cell": {"a": 4.267, "c": 10.773}, "sites": [["Cu", "8b", 0.0724, 0.3937, 0.0818], ["Se", "4a", 0.9044, 0.9044, 0]], "relaxed_in": "r²SCAN", "starting_structure": "a calculated one from the Open Quantum Materials Database"}, "values": {"refractive_index_at_long_wavelengths": 3.51, "electronic_permittivity": 12.3, "refractive_index_at_589_nm": 4.4, "refractive_index_at_589_nm_by_polarisation": {"across c": 4.38, "along c": 4.43}, "birefringence_at_long_wavelengths": 0.074, "birefringence_at_589_nm": 0.045, "abbe_number": null, "onset_of_direct_absorption_at_1_per_μm_eV": 1.52, "onset_above_band_gap_eV": 0.25, "onset_of_direct_absorption_at_10_per_μm_eV": 2.23, "direct_absorption_at_589_nm_per_μm": 8.3, "efficiency_of_an_ideal_solar_cell_0.5_μm_thick_by_direct_absorption_percent": 24.5}, "measured": ["Measured on Cu2Se (α, Fm-3m): electronic permittivity 11.6."], "ground_state": {"method": "r²SCAN", "program": "dft", "energy_above_hull_meV_per_atom": 64, "magnetic_order": "none"}, "notes_on_the_results": {"notes": ["Every transition is moved up by 0.58 eV, which makes the least direct gap 1.52 eV, as in HSE06. The band gap in HSE06 is 1.27 eV, and without phonons nothing is absorbed between the two.", "The transition across r²SCAN's least direct gap, at Γ, is weak: its Kane energy 2|p|²/m is 0.99 eV, as a mean over polarisations (0.00 across c and 3.0 along c). The first transition at that point whose mean Kane energy is 1 eV or more lies 0.49 eV higher.", "Some polarisation reaches 1 per μm at 1.52 eV, and at 1.64 eV all of them do, a spread of 0.12 eV. By axis, it is first reached at 1.64 eV across c and 1.52 eV along c.", "Up to 9 eV, the mean ε₂, smoothed by 0.1 eV, has peaks of 26 at 3.0 eV and 6.7 at 7.3 eV.", "Light of 589 nm lies above the direct gap, so the index there is the real part of a complex one, which we haven't tested and which can change fast with the wavelength. The mean index rises by 0.8653 from 656 to 486 nm, for an Abbe number of 3.9, which doesn't count, since the crystal absorbs at or near those wavelengths.", "Sunlight (AM1.5G) offers 36.6 mA/cm² above the band gap of 1.27 eV, of which a film 500 nm thick on a mirror, with no reflection at its front, absorbs 27.5 by direct transitions. With only the radiative loss of a perfect absorber with that gap, a film's efficiency would be 24.5%.", "The remaining notes are on the crystal's structure and ground state.", "Only estimates put some other structures of this formula higher, so one may still be lower. They rest partly on stored DFT results in the DFT code's r²SCAN+rVV10, shifted by a fit to the scale of the DFT code's r²SCAN, and partly on structures that a learned potential relaxed, and DFT didn't."]}, "run_times": {"this_property": ["HSE06 single point with band energies (12 atoms, 147 k-points, bands at 5 k-points): 40 s on 16 vCPUs (AMD EPYC).", "r²SCAN single point with independent-particle optics (12 atoms, 192 k-points, 48-point k-mesh for the optics, 149 bands, k·p interpolation between the k-points): 82 s on 4 vCPUs (Intel Xeon).", "r²SCAN single point with independent-particle optics (12 atoms, 192 k-points, 1 k-point for the optics, 17 empty bands): 50 s on 4 vCPUs (Intel Xeon).", "Together these used 19 vCPU-minutes."]}}